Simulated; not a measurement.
{"formula": "ZrTi2O6", "space_group": "Cm", "property": "piezoelectric response", "method": {"name": "r²SCAN, from the Berry phases and stresses of strained cells, the Born charges and the vibrations at Γ, at 0 K", "program": "dft", "known_error": "In our tests of r²SCAN on three crystals like wurtzite, d₃₃ was 2 to 20% from the measured one, and a soft crystal's coefficients, or those whose electrons' and atoms' parts largely cancel, can be much further off."}, "notes": ["The coefficients are the independent ones of one domain, in Voigt's notation, with x along a and y in the plane of a and b. e is for a held strain, and d for a free crystal.", "The remaining notes are on the crystal's structure and ground state.", "In a wide-gap oxide of Ti, V, Nb, Ta, Mo or W, the gap in r²SCAN is typically 0 to 15% below the measured edge of absorption, by our tests."], "structure": {"cell": {"a": 9.819, "b": 3.653, "c": 6.625, "beta": 118.86}, "sites": [["Zr", "2a", 0, 0, 0], ["Ti", "2a", 0.1547, 0, 0.6007], ["Ti", "2a", 0.7991, 0, 0.3573], ["O", "2a", 0.2382, 0, 0.3471], ["O", "2a", 0.3344, 0, 0.8723], ["O", "2a", 0.6215, 0, 0.0568], ["O", "2a", 0.6812, 0, 0.5496], ["O", "2a", 0.9464, 0, 0.2632], ["O", "2a", 0.9913, 0, 0.6725]], "relaxed_in": "r²SCAN", "starting_structure": "a calculated one from the Alexandria database"}, "values": {"largest_longitudinal_e_C_per_m2": 3.22, "largest_longitudinal_d_pC_per_N": 30.2, "largest_shear_d_pC_per_N": 70.9, "size_of_hydrostatic_d_pC_per_N": 5.8, "largest_longitudinal_g_mV_m_per_N": 60.9, "largest_thickness_coupling_k2_percent": 10.4, "largest_shear_thickness_coupling_k2_percent": 33.4, "largest_clamped_film_e31f_C_per_m2": 3.69, "largest_harvesting_figure_GPa": 31.8, "e_C_per_m2": {"e11": 0.43, "e12": 0.48, "e13": 0.33, "e15": 0.96, "e24": 2.93, "e26": 1.29, "e31": 0.5, "e32": 0.7, "e33": 0.99, "e35": 0.67}, "d_pC_per_N": {"d11": -0.7, "d12": 1.5, "d13": 2.4, "d15": 11.4, "d24": 58.7, "d26": 39.7, "d31": -1.5, "d32": 1.5, "d33": 4.9, "d35": 9.4}, "elastic_constants_GPa": {"C11": 298, "C12": 125, "C13": 130, "C22": 324, "C23": 114, "C33": 269, "C44": 53.9, "C55": 94.2, "C66": 41.3, "C15": 13.5, "C25": -16.3, "C35": -33.9, "C46": -5.9}}, "ground_state": {"method": "r²SCAN", "program": "dft", "energy_above_hull_meV_per_atom": 45, "magnetic_order": "none"}, "notes_on_the_results": {"notes": ["The longitudinal e is largest in size along (x, y, z) = (0.35, 0.74, 0.57), at +3.22 C/m². Of that, +0.13 comes from the electrons with the atoms held, and +3.09 from the atoms' shifts, to which the vibration at 100 cm⁻¹ (61% Zr, 19% O and 19% Ti, by kinetic energy) gives +1.92.", "A plate's most nearly longitudinal thickness vibration has a coupling k² of up to 10.4%, with the plate's normal along (x, y, z) = (0.37, 0.68, 0.63). Along it, the static permittivity with the cell held is 40.3, and the stiffness against stretching is 238 GPa. A shear thickness vibration's k² is up to 33.4%, with the normal along b. Its motion is along (x, y, z) = (0.14, 0.00, 0.99), with an e of 3.08 C/m² in size and a stiffness at zero field of 52.1 GPa. The static permittivity along that normal is 41.1.", "In a film that its substrate holds in the plane, the transverse coefficient e₃₁,f, which is the charge on its faces for a stretch in the plane, is up to 3.69 C/m² in size, with the film's normal along (x, y, z) = (0.16, 0.86, 0.48). With that normal, e₃₁,f is −3.69 C/m² for a stretch along (x, y, z) = (0.38, −0.50, 0.77), against −1.99 for one across that. Of the −3.69, −0.31 comes from the electrons with the atoms held, and −3.38 from the atoms' shifts, which follow the vibration at 100 cm⁻¹ (61% Zr, 19% O and 19% Ti, by kinetic energy). The harvesting figure e₃₁,f²/ε is up to 31.8 GPa, with the normal along (x, y, z) = (0.14, 0.83, 0.55), where e₃₁,f is 3.66 C/m² in size and the film's relative permittivity is 47.4.", "In size, the largest longitudinal d is 30.2 pC/N, along (x, y, z) = (0.35, 0.78, 0.51). The largest voltage coefficient g of a plate with electrodes on its faces, which is d over the free crystal's permittivity, both along its normal, is 60.9 mV m/N, along (x, y, z) = (0.36, 0.72, 0.60). The largest shear coefficient of any cut is 70.9 pC/N in size, with the field along b, and the shear in a plane that contains the field. The hydrostatic coefficient, which is the polarisation that an equal pressure on all sides gives, is 5.8 pC/N in size.", "The remaining notes are on the crystal's structure and ground state.", "Another structure of this formula, one from the Materials Project in space group P1, lies 12 meV per atom below the crystal."]}, "run_times": {"this_property": ["r²SCAN DFPT Γ-point phonons, permittivity and Born charges with their ground state (9 atoms, 108 k-points, further k-points of its own for the field's response): 14 s on 16 vCPUs (AMD EPYC).", "r²SCAN single point with Berry-phase polarisation, 8 runs (9 atoms, 7×7×7 k-mesh): 40 to 77 s each on 4 vCPUs (AMD EPYC), summing to 7.6 min.", "r²SCAN single point with Berry-phase polarisation (9 atoms, 7×7×7 k-mesh): 19 s on 16 vCPUs (AMD EPYC).", "Together these used 39 vCPU-minutes."]}}